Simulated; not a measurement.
{"formula": "HgAs2", "space_group": "P-3m1", "property": "refractive index and optical absorption", "method": {"name": "r²SCAN+rVV10 by independent particles, moved to HSE06's gap, without excitons, local fields, phonons or spin–orbit coupling", "program": "dft", "known_error": "In our tests on 54 crystals with direct gaps over 1.2 eV, it missed the refractive index measured below the gap by 3% on average, while Abbe numbers were about a quarter too high, and absorption near the edge was often only half the measured."}, "notes": ["Local fields would lower the index and the absorption most for light polarised perpendicular to its layers. In our tests on four layered semiconductors, that index less the one within the layers was 0.2 to 0.6 too high, so a large birefringence may be half the real one, and a small one many times too small or of the wrong sign. If p, d or f levels of Hg form a band edge, spin–orbit coupling mixes them, which can shrink the spread between polarisations.", "The remaining notes are on the crystal's structure and ground state.", "With spin–orbit coupling a gap in r²SCAN+rVV10 is usually too narrow, so it needn't be nearer the real one than the gap without."], "caution": "Some of these results are doubtful; see the notes after them.", "values": {"refractive_index_at_long_wavelengths": 3.61, "electronic_permittivity": 13.0, "refractive_index_at_589_nm": 5.17, "refractive_index_at_589_nm_by_polarisation": {"across c": 5.57, "along c": 4.36}, "birefringence_at_long_wavelengths": 0.206, "birefringence_at_589_nm": 1.214, "abbe_number": null, "onset_of_direct_absorption_at_1_per_μm_eV": 1.61, "onset_above_band_gap_eV": 1.24, "onset_of_direct_absorption_at_10_per_μm_eV": 1.81, "direct_absorption_at_589_nm_per_μm": 31, "efficiency_of_an_ideal_solar_cell_0.5_μm_thick_by_direct_absorption_percent": 3.2}, "structure": {"cell": {"a": 3.551, "c": 7.386}, "sites": [["Hg", "1a", 0, 0, 0], ["As", "2d", "1/3", "2/3", 0.4067]], "relaxed_in": "r²SCAN+rVV10", "starting_structure": "a calculated one from the Alexandria database"}, "ground_state": {"method": "r²SCAN+rVV10", "program": "dft", "energy_above_hull_meV_per_atom": 37, "magnetic_order": "none"}, "notes_on_the_results": {"notes": ["Every transition is moved up by 0.22 eV, which makes the least direct gap 1.31 eV, as in HSE06. The band gap in HSE06 is 0.38 eV, and without phonons nothing is absorbed between the two.", "The transition across r²SCAN+rVV10's least direct gap, at Γ, is allowed: its Kane energy 2|p|²/m is 3.8 eV, as a mean over polarisations (0.00 across c and 11 along c).", "Direct absorption that is under 1 per μm, but can still matter in a thick piece, begins at the least direct gap of 1.31 eV.", "Some polarisation reaches 1 per μm at 1.38 eV, and at 1.64 eV all of them do, a spread of 0.26 eV. By axis, it is first reached at 1.64 eV across c and 1.38 eV along c.", "Up to 8 eV, the mean ε₂, smoothed, has peaks of 17 at 2.2 eV, 19 at 3.4 eV and 19 at 4.0 eV.", "Light of 589 nm lies above the direct gap, so the index there is the real part of a complex one, which we haven't tested and which can change fast with the wavelength. The mean index doesn't rise from 656 nm to 486, where it is 4.75 and 3.59, so it has no Abbe number.", "Sunlight (AM1.5G) offers 67.2 mA/cm² above the band gap of 0.38 eV, of which a film 500 nm thick on a mirror, with no reflection at its front, absorbs 28.7. With only the radiative loss of a perfect absorber with that gap, a film's efficiency would be 3.2%. That counts only direct absorption. With so indirect a gap a real film also absorbs with a phonon's help, as silicon does, and could be far more efficient.", "Spin–orbit coupling, which is left out, narrows the least direct gap by 0.06 eV, and may move the onsets by as much.", "The onsets share the error of HSE06's gap. In our tests on 27 semiconductors to which it gave under 1 eV, HSE06 missed the measured gap by 0.2 eV on average.", "The remaining notes are on the crystal's structure and ground state.", "In r²SCAN+rVV10, a gap as narrow as this crystal's is often half the real one, or less."]}, "run_times": {"this_property": ["HSE06 single point with band energies (3 atoms, 243 k-points, bands at 4 k-points): 32 s on 16 vCPUs (AMD EPYC).", "r²SCAN+rVV10 single point with independent-particle optics, 2 runs (3 atoms, 450 k-points): 10 s (1 k-point for the optics, 6 empty bands) and 74 s (16 empty bands) on 4 vCPUs (Intel Xeon).", "Together these used 14 vCPU-minutes."]}}